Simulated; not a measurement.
{"formula": "La2In3SnTe6", "space_group": "C2/m", "property": "relaxed structure and formation energy", "method": {"name": "r²SCAN+rVV10", "program": "dft"}, "notes": ["A learned potential took the relaxation's first steps, and DFT finished it. No distortion of lower symmetry was looked for, except any that an order of spins or orbitals brings, so the crystal may be unstable against one.", "The values with spin–orbit coupling rest on a further run, with no atom moved. All the others leave it out.", "The hull is built from a list of measured and predicted phases of these elements, in the same method. Most of those were relaxed by a learned potential and then loosely by DFT, which in a few left the potential's cell as it was.", "The states at the Fermi level are averaged over about 0.1 eV.", "A label such as In1 counts that element's sites, in the structure's order.", "The formation energy is relative to double hcp La, fcc In, grey Sn and trigonal Te.", "Our list of phases has no other structure of this formula, so none was compared."], "structure": {"cell": {"a": 20.308, "b": 4.495, "c": 9.35, "beta": 105.41}, "sites": [["La", "4i", 0.3361, 0, 0.169], ["In", "2a", 0, 0, 0], ["In", "4i", 0.3311, 0, 0.6627], ["Sn", "2c", 0, 0, 0.5], ["Te", "4i", 0.1635, 0, 0.5888], ["Te", "4i", 0.1694, 0, 0.0794], ["Te", "4i", 0.4994, 0, 0.251]], "relaxed_in": "r²SCAN+rVV10", "before_relaxation": {"source": "a calculated one from the Alexandria database", "space_group": "C2/m", "cell": {"a": 20.533, "b": 4.567, "c": 9.409, "beta": 105.26}, "sites": [["La", "4i", 0.3355, 0, 0.1692], ["In", "2a", 0, 0, 0], ["In", "4i", 0.3317, 0, 0.664], ["Sn", "2c", 0, 0, 0.5], ["Te", "4i", 0.1629, 0, 0.5911], ["Te", "4i", 0.1704, 0, 0.0761], ["Te", "4i", 0.4976, 0, 0.2523]]}}, "values": {"formation_energy_eV_per_atom": -0.888, "energy_above_hull_meV_per_atom": 118, "cohesive_energy_eV_per_atom": 3.79, "band_gap_eV": 0.0, "states_at_fermi_level_per_eV_per_atom": 0.38, "unenhanced_sommerfeld_coefficient_mJ_per_K2_per_mol_of_atoms": 0.89, "density_g_per_cm3": 6.08, "volume_Å3_per_atom": 34.28, "magnetic_order": "none", "formation_energy_with_spin_orbit_eV_per_atom": -0.88, "band_gap_with_spin_orbit_eV": 0.0, "states_at_fermi_level_with_spin_orbit_per_eV_per_atom": 0.38, "dimensions_of_bonding": 3, "is_polar": false, "nearest_neighbours_Å": {"La–Te": 3.19, "Sn–Te": 3.2, "In–Te": 3.25}, "neighbours": {"La": "6 Te at 3.19 to 3.26 Å [LaTe₆ octahedron]", "In1 and In2": "6 Te at 3.25 to 3.32 Å [InTe₆ octahedron, angles 86 to 95°]", "Sn": "6 Te (2 at 3.20 and 4 at 3.23 Å) [SnTe₆ octahedron]", "Te1": "2 La at 3.19 Å, 1 Sn at 3.20 Å and 3 In (2 at 3.28 and 1 at 3.29 Å)", "Te2": "3 La (2 at 3.21 and 1 at 3.26 Å) and 3 In (2 at 3.30 and 1 at 3.32 Å)", "Te3": "1 La at 3.20 Å, 2 Sn at 3.23 Å and 3 In (2 at 3.25 and 1 at 3.32 Å)"}, "lowest_mixture_of_other_formulas": [{"formula": "LaInTe2", "space_group": "Amm2", "share_of_atoms": 0.667, "formation_energy_eV_per_atom": -1.328, "structure_is_from": "Alexandria"}, {"formula": "InTe", "space_group": "R3m", "share_of_atoms": 0.167, "formation_energy_eV_per_atom": -0.439, "structure_is_by_analogy": true}, {"formula": "SnTe", "space_group": "Fm-3m", "share_of_atoms": 0.167, "formation_energy_eV_per_atom": -0.283, "structure_is_from": "the Materials Project"}], "energy_above_that_mixture_meV_per_atom": 118}, "notes_on_the_results": {"notes": ["Through its 6 Te, La shares edges with 4 La, 6 In and 2 Sn, and corners with 6 In. Through its 6 Te, In1 shares edges with 4 La, 6 In and 2 Sn, and corners with 2 La and 4 Sn. Through its 6 Te, In2 shares edges with 4 La, 6 In and 2 Sn, and corners with 5 La and 1 Sn. Through its 6 Te, Sn shares edges with 4 La, 6 In and 2 Sn, and corners with 6 In.", "No lower state came from starting with parallel spins.", "Its Fermi level lies about 0.8 eV below a gap of about 0.3 eV, with 1 hole between them for every 12 atoms."], "on_the_method": {"known_error": "On compounds with a large volume per atom in our tests, it missed measured formation enthalpies by 0.06 eV per atom and volumes by 1.7% on average. Its competing phases and elements may have used any of our builds. Put on one zero, their energies agreed within 0.13 meV per atom in nine of ten, but about one magnetic run in fifty ended in another state."}}, "run_times": {"relaxation_and_ground_state": ["The learned potential PET-MAD, first guess at the structure, which DFT may not use (12 atoms): 11 s on 4 vCPUs (AMD EPYC).", "r²SCAN+rVV10 single point (12 atoms, 24 k-points, spin-polarised): 50 s on 4 vCPUs (Intel Xeon).", "r²SCAN+rVV10 single point, 3 runs (12 atoms, 96 k-points, light settings): from 7 s to 20 s (spin-polarised) on 16 vCPUs, summing to 41 s.", "r²SCAN+rVV10 relaxation, 2 runs (12 atoms): 16 s (96 k-points, 7 steps) and 24 s (240 k-points, 5 steps) on 16 vCPUs (AMD EPYC).", "r²SCAN+rVV10 single point with band energies (12 atoms, 135 k-points, bands at 178 k-points): 19 s on 16 vCPUs (AMD EPYC).", "r²SCAN+rVV10 single point with density of states (12 atoms, 60 k-points, 480-point k-mesh for the density of states): 20 s on 16 vCPUs (AMD EPYC).", "r²SCAN+rVV10+SOC single point with density of states (12 atoms, 60 k-points, 480-point k-mesh for the density of states): 48 s on 16 vCPUs (AMD EPYC).", "Together these used 49 vCPU-minutes."]}}